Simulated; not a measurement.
{"material": "amorphous Al₂SiO₅", "defect": "interstitial C", "method": "These results are calculated by density functional theory, in the hybrid HSE06 unless a key names another functional. The film is modelled by 6 periodic cells, with no surface, which were chosen from 8 for a low energy, a wide gap and few dangling bonds. First the learned potential PET-MAD-S 1.6 quenched them from the melt at about 70 K/ps, with springs to keep hot anions from pairing. r²SCAN then aged each by keeping whichever of over 100 local disturbances lowered it, and r²SCAN+rVV10 relaxed it to zero stress. Plain r²SCAN then relaxed its atoms once more. Each site is a random hollow of a cell. The film only relaxes about the defect, and isn't melted or annealed with it, so an impurity that was there during growth may be bonded otherwise. The search can move the defect by a bond or more, and to another place at each charge. Our plane-wave PAW DFT code relaxed each charge at fixed volume and spin, first in r²SCAN (500 eV) from distorted starts and from the neighbouring charges' structures, and then in HSE06 (450 eV) from the best of those, at the k-point (¼, ¼, ¼), with Γ too for the band edges. Spin–orbit coupling and zero-point motion are left out. Charged cells have Kumagai and Oba's correction, and vertical levels that of Gake et al., both in our own code, with the film's dielectric constants from perturbation theory in r²SCAN, at Γ in one to three of its cells.", "known_error": "In our tests, mostly on vacancies, H and main-group guests in oxides and nitrides, a site's thermodynamic level in HSE06 moved by 0.05 eV in VASP at the same structures (root mean square), by 0.2 in a cell four times as large, and by 0.2 with 60% more starts, which moved a mean of six sites by 0.1. Most hardly moved, and a few by 1 eV or more. Those starts moved HSE06's vertical levels by 0.4 eV, and formation energies in both HSE06 and r²SCAN by 0.2, apart from two sites in Si₃N₄. Where we compared them, HSE06's gaps of such cells lay from about 1.5 eV under measured ones (SiO₂ and AlN) to about 1 over (Nb₂O₅), so whether a level near an edge is in a real film's gap isn't settled.", "check_against_measurements": "In HSE06, eleven vertical levels in amorphous oxides were 0.9 eV from measured absorption, photoemission and detrapping energies (root mean square), which misses our bar of 0.6, though an absorption also has the attraction that these leave out. The error in a change was 1.2 eV, against 2.1 for predicting none. HSE06's thermodynamic levels in two silicate glasses failed against redox potentials in melts: under 80% of pairs were in order, and changes were worse than predicting none. A melt compensates each charge and these cells don't, and the errors follow the defect's charge, by about 1 eV for each unit.", "warnings": ["Some of these results are doubtful; see the notes after them."], "definitions": "A level is the Fermi level at which two relaxed charges are equal in energy, whatever barrier lies between them. A vertical level keeps the atoms of its first charge, and has no attraction between electron and hole. Each method's edges are its own highest filled and lowest empty levels of the same cell with nothing added. They can be tail states, and they and the film's own traps can lie on the miscoordinated atoms that a fast quench leaves. U is the level at which a charge gains an electron less that at which it loses one. It is given only at sites where every carrier is on or beside the defect, and the spin on the C changes in both steps with no bond between anions made or broken, so its mean needn't be the difference of the mean levels. A carrier counts as spread if under about half of it lies in a sphere of 15 atoms' volume. So small a cell can't hold a shallow, hydrogen-like state. A state with no unpaired electron is spin-restricted. Each method has its own state of each charge, which is the lowest that it found, except that one with a spread carrier has to be 0.7 eV lower to count, and one with a carrier trapped elsewhere 0.5 eV. Charges that weren't tried can be lower, as the film itself can trap further carriers. A bond is any contact within 0.45 Å of the covalent radii's sum that no third atom bridges at over 80°. Formation energies have the Fermi level at the method's own valence edge, and exchange atoms with graphite. They leave out what the glass itself gained, where undoing the defect shows a gain. If the C held all the change, its formal valence would be the charge. An atom's spin or share is that in its Voronoi cell.", "charges_tried": ["+2", "+1", "0", "−1", "−2"], "charges_left_out_as_too_large_for_the_cell": ["+4", "+3", "−3", "−4"], "site": "4 of 6", "place_angstrom": [10.16, 10.62, 8.4], "the_host_cells_atoms_by_number_of_bonds_in_r2scan": {"Al": {"4": 18, "5": 10}, "O": {"2": 32, "3": 38}, "Si": {"4": 14}}, "structure_before_relaxing_made_from_the_r2scan_host": {"lattice_angstrom": [[10.926, -0.213, -0.21], [-0.213, 11.129, -0.059], [-0.21, -0.06, 11.373]], "positions_angstrom": {"Al1": [10.0, 1.47, 10.23], "Al2": [3.69, 10.87, 7.32], "Al3": [9.95, 1.62, 2.02], "Al4": [9.82, 5.96, 1.42], "Al5": [5.88, 5.99, 9.34], "Al6": [1.77, 3.12, 2.97], "Al7": [2.98, 7.51, 5.76], "Al8": [1.18, 3.18, 8.48], "Al9": [6.6, 6.09, 1.2], "Al10": [0.77, 9.32, 4.86], "Al11": [3.62, 2.87, 5.67], "Al12": [2.98, 0.71, 4.6], "Al13": [1.22, 1.07, 0.78], "Al14": [10.4, 7.32, 9.22], "Al15": [5.35, 3.77, 0.96], "Al16": [4.93, 5.33, 3.99], "Al17": [-0.33, 4.64, 10.4], "Al18": [6.81, 1.08, 1.18], "Al19": [8.68, 5.69, 7.91], "Al20": [7.74, 8.17, 2.34], "Al21": [1.74, 6.27, 3.67], "Al22": [2.37, 0.58, 9.77], "Al23": [8.44, 3.48, 0.31], "Al24": [7.26, 8.4, 8.08], "Al25": [7.61, 3.24, 8.7], "Al26": [5.52, 8.25, 11.41], "Al27": [3.51, 3.66, 9.93], "Al28": [5.66, 2.2, 3.63], "O29": [5.34, 9.38, 4.23], "O30": [8.39, 2.62, 10.13], "O31": [2.82, 9.08, 6.75], "O32": [9.15, 1.38, 6.06], "O33": [2.52, 2.31, 9.28], "O34": [1.54, 7.72, 4.74], "O35": [0.38, 2.98, 6.96], "O36": [2.25, 2.08, 1.72], "O37": [2.45, 2.41, 4.42], "O38": [8.39, 6.2, 6.28], "O39": [10.24, 5.56, 8.85], "O40": [7.21, 1.9, 4.26], "O41": [5.42, 5.12, 2.27], "O42": [2.62, 6.77, 0.73], "O43": [5.22, 10.34, 6.67], "O44": [9.47, 3.7, 5.05], "O45": [3.12, 6.6, 7.2], "O46": [8.81, 3.63, 7.47], "O47": [6.91, 8.36, 6.22], "O48": [1.99, 10.75, 8.23], "O49": [2.98, 0.13, 0.08], "O50": [5.92, 7.44, 8.49], "O51": [1.88, 10.49, 4.3], "O52": [1.28, 4.69, 0.01], "O53": [6.09, 6.08, 5.01], "O54": [2.08, 4.69, 8.91], "O55": [3.59, 1.15, 6.25], "O56": [0.25, 9.55, 6.5], "O57": [8.29, 6.78, 1.36], "O58": [5.67, 6.51, 10.99], "O59": [0.54, 6.9, 2.2], "O60": [9.47, 4.91, 2.76], "O61": [1.68, 9.13, 0.89], "O62": [0.85, 8.37, 8.78], "O63": [3.99, 8.98, 11.11], "O64": [0.04, 0.26, 2.01], "O65": [6.2, 10.88, 2.12], "O66": [6.89, 9.19, 10.92], "O67": [9.0, 0.02, 10.45], "O68": [-0.01, 2.99, 3.23], "O69": [3.73, 9.89, 2.17], "O70": [4.34, 0.44, 9.05], "O71": [3.47, 6.31, 4.38], "O72": [5.65, 2.29, 1.85], "O73": [9.34, 0.54, 3.49], "O74": [4.63, 0.71, 3.82], "O75": [8.29, 2.04, 1.42], "O76": [6.45, 0.58, 10.73], "O77": [9.64, 4.75, 0.12], "O78": [10.66, 2.08, 0.48], "O79": [7.29, 4.99, 8.88], "O80": [7.94, 7.64, 3.97], "O81": [6.95, 4.37, 0.49], "O82": [-0.22, 7.35, 11.19], "O83": [8.76, 7.52, 8.55], "O84": [-0.18, 3.1, 9.56], "O85": [0.68, 0.74, 10.4], "O86": [4.88, 2.62, 10.56], "O87": [8.56, 9.61, 1.85], "O88": [3.31, 4.0, 6.83], "O89": [7.45, 10.6, 5.13], "O90": [3.81, 4.4, 0.23], "O91": [4.84, 3.52, 4.49], "O92": [6.32, 2.11, 8.43], "O93": [10.36, 9.16, 3.6], "O94": [4.47, 4.92, 8.95], "O95": [2.35, 4.79, 2.47], "O96": [0.8, 5.05, 4.48], "O97": [7.27, 10.08, 8.53], "O98": [6.11, 7.85, 1.74], "Si99": [10.36, 4.15, 3.81], "Si100": [7.41, 10.44, 10.08], "Si101": [6.18, 9.73, 5.6], "Si102": [4.96, 10.42, 3.03], "Si103": [5.49, 1.43, 9.61], "Si104": [7.39, 6.96, 5.29], "Si105": [1.37, 9.35, 7.61], "Si106": [8.31, 0.87, 4.78], "Si107": [9.75, 2.86, 6.38], "Si108": [3.23, 5.19, 7.86], "Si109": [9.76, 10.24, 2.66], "Si110": [2.5, 5.15, 0.87], "Si111": [3.16, 9.81, 0.66], "Si112": [1.21, 7.61, 0.85], "C113": [10.16, 10.62, 8.4]}}, "gap_in_hse06_ev": 5.76, "gap_in_r2scan_ev": 4.61, "levels": [{"charges": "+2/+1", "above_valence_edge_in_hse06_ev": 3.72, "below_conduction_edge_in_hse06_ev": 2.04, "above_valence_edge_in_r2scan_ev": 2.74}, {"charges": "+1/0", "above_valence_edge_in_hse06_ev": 3.17, "below_conduction_edge_in_hse06_ev": 2.59, "above_valence_edge_in_r2scan_ev": 2.29}, {"charges": "0/−1", "above_valence_edge_in_hse06_ev": 3.64, "below_conduction_edge_in_hse06_ev": 2.12, "above_valence_edge_in_r2scan_ev": 2.6}, {"charges": "−1/−2", "above_valence_edge_in_hse06_ev": 4.27, "below_conduction_edge_in_hse06_ev": 1.49, "above_valence_edge_in_r2scan_ev": 3.45}, {"charges": "+2/0", "above_valence_edge_in_hse06_ev": 3.44, "below_conduction_edge_in_hse06_ev": 2.32, "above_valence_edge_in_r2scan_ev": 2.51}], "vertical_levels": [{"from_charge": "+1", "to_charge": "+2", "above_valence_edge_in_hse06_ev": 0.81, "below_conduction_edge_in_hse06_ev": 4.95}, {"from_charge": "+1", "to_charge": "0", "above_valence_edge_in_hse06_ev": 5.6, "below_conduction_edge_in_hse06_ev": 0.16}, {"from_charge": "0", "to_charge": "+1", "above_valence_edge_in_hse06_ev": 1.26, "below_conduction_edge_in_hse06_ev": 4.5}, {"from_charge": "0", "to_charge": "−1", "above_valence_edge_in_hse06_ev": 6.36, "below_conduction_edge_in_hse06_ev": -0.6, "notes_on_hse06": ["Here it lies within the conduction band."]}, {"from_charge": "−1", "to_charge": "0", "above_valence_edge_in_hse06_ev": 1.81, "below_conduction_edge_in_hse06_ev": 3.95}, {"from_charge": "−1", "to_charge": "−2", "above_valence_edge_in_hse06_ev": 6.64, "below_conduction_edge_in_hse06_ev": -0.88, "notes_on_hse06": ["Here it lies within the conduction band."]}, {"from_charge": "−2", "to_charge": "−1", "above_valence_edge_in_hse06_ev": 2.28, "below_conduction_edge_in_hse06_ev": 3.48}], "u_by_charge_in_hse06_ev": {"+1": -0.55, "0": 0.47, "−1": 0.63}, "states_in_hse06": [{"charge": "+2", "unpaired_electrons": 0, "carriers": "on or beside the defect", "lowest_of_the_charges_tried_at_fermi_levels": "below 3.44 eV", "formation_energy_in_r2scan_ev": -0.43, "correction_included_in_hse06_ev": 1.06, "bonds_of_the_added_C": "O at 1.24, O at 1.29, Si at 1.93 Å", "other_minima": [{"uncorrected_energy_over_this_in_hse06_ev": 0.18, "unpaired_electrons": 0}], "unpaired_electrons_tried_in_either_method": [0, 2], "starts": {"HSE06": 2, "r²SCAN": 30}, "largest_force_ev_per_angstrom": 0.051, "relaxed_positions_of_atoms_that_moved_over_0.15_angstrom": {"Al1": [9.94, 1.97, 10.13], "Al2": [3.71, 10.76, 7.2], "Al4": [9.75, 5.95, 1.58], "Al6": [1.77, 3.23, 3.11], "Al13": [1.35, 1.04, 1.07], "Al14": [10.27, 7.64, 9.27], "Al15": [5.35, 3.83, 1.1], "Al17": [-0.22, 5.12, 10.49], "Al19": [8.68, 5.91, 7.88], "Al22": [2.8, 0.57, 9.66], "Al24": [7.09, 8.43, 7.96], "Al26": [5.34, 8.24, 11.39], "O29": [5.25, 9.4, 4.09], "O32": [9.17, 1.23, 6.03], "O33": [2.42, 2.26, 9.48], "O35": [0.4, 2.75, 7.12], "O36": [2.33, 2.1, 1.93], "O37": [2.35, 2.38, 4.53], "O39": [10.17, 5.8, 8.83], "O44": [9.62, 3.53, 5.09], "O46": [8.87, 3.47, 7.48], "O49": [2.54, 0.1, -0.04], "O52": [1.3, 4.73, 0.18], "O54": [2.17, 4.7, 9.07], "O60": [9.39, 4.98, 2.95], "O63": [3.84, 9.09, 11.03], "O66": [6.73, 9.14, 10.94], "O67": [10.05, -1.78, 10.13], "O68": [-0.06, 3.03, 3.05], "O69": [3.62, 10.12, 2.04], "O76": [6.64, 0.59, 10.7], "O78": [10.84, 1.76, 0.32], "O82": [-0.08, 7.1, 11.11], "O83": [8.63, 7.66, 8.44], "O84": [-0.1, 3.47, 9.66], "O85": [-0.93, 0.54, 9.73], "O88": [3.13, 3.84, 7.0], "O89": [7.41, 10.55, 4.97], "O95": [2.5, 4.81, 2.54], "O96": [0.89, 4.87, 4.37], "O97": [7.07, 10.1, 8.5], "Si100": [7.29, 10.29, 10.06], "Si101": [6.15, 9.68, 5.44], "Si107": [9.8, 2.68, 6.43], "Si111": [2.97, 9.81, 0.61], "C113": [9.21, 10.41, 9.95]}}, {"charge": "+1", "unpaired_electrons": 1, "carriers": "on or beside the defect", "formation_energy_in_r2scan_ev": 2.31, "correction_included_in_hse06_ev": 0.33, "bonds_of_the_added_C": "O at 1.17, Al at 2.15, Al at 2.35 Å", "atoms_with_most_spin": [{"atom": "C113", "spin": 0.4}, {"atom": "O85", "spin": 0.29, "from_the_added_atom_angstrom": 1.2, "bonds": "C at 1.17 Å"}, {"atom": "Al1", "spin": 0.1, "from_the_added_atom_angstrom": 2.2, "bonds": "O at 1.77, O at 1.79, O at 1.82, O at 1.88, C at 2.15 Å"}], "other_minima": [{"uncorrected_energy_over_this_in_hse06_ev": 0.22, "unpaired_electrons": 1}, {"uncorrected_energy_over_this_in_hse06_ev": 0.32, "unpaired_electrons": 1}], "unpaired_electrons_tried_in_either_method": [1], "starts": {"HSE06": 3, "r²SCAN": 28}, "largest_force_ev_per_angstrom": 0.04, "relaxed_positions_of_atoms_that_moved_over_0.15_angstrom": {"Al1": [9.82, 1.52, 10.26], "Al6": [1.76, 3.24, 3.17], "Al13": [1.39, 1.02, 1.14], "Al22": [2.54, 0.51, 9.64], "O31": [2.96, 8.95, 6.63], "O33": [2.42, 2.25, 9.46], "O35": [0.37, 2.85, 7.08], "O36": [2.36, 2.05, 2.06], "O37": [2.4, 2.44, 4.61], "O43": [5.35, 10.32, 6.73], "O45": [3.08, 6.43, 7.08], "O48": [2.22, 10.52, 8.23], "O49": [2.63, 0.12, 0.06], "O56": [0.4, 9.46, 6.52], "O60": [9.42, 4.97, 2.9], "O62": [1.07, 8.1, 8.66], "O64": [0.12, 0.18, 2.14], "O67": [8.87, 0.1, 10.77], "O69": [3.73, 10.06, 2.12], "O78": [10.92, 1.79, 0.4], "O85": [-0.19, -0.73, 9.16], "O88": [3.57, 3.82, 7.0], "O96": [0.91, 4.86, 4.34], "O97": [7.4, 10.11, 8.63], "Si105": [1.54, 9.16, 7.56], "C113": [10.92, 11.22, 9.27]}}, {"charge": "0", "unpaired_electrons": 0, "carriers": "on or beside the defect", "lowest_of_the_charges_tried_at_fermi_levels": "above 3.44 eV and below 3.64 eV", "formation_energy_in_r2scan_ev": 4.6, "bonds_of_the_added_C": "O at 1.27, Al at 1.95, Al at 1.99 Å", "other_minima": [{"uncorrected_energy_over_this_in_hse06_ev": 0.09, "unpaired_electrons": 0}, {"uncorrected_energy_over_this_in_hse06_ev": 0.81, "unpaired_electrons": 2}], "unpaired_electrons_tried_in_either_method": [0, 2], "starts": {"HSE06": 3, "r²SCAN": 43}, "largest_force_ev_per_angstrom": 0.008, "relaxed_positions_of_atoms_that_moved_over_0.15_angstrom": {"Al1": [9.81, 1.44, 10.15], "Al2": [3.96, 11.12, 7.35], "Al3": [10.17, 1.38, 1.82], "Al5": [5.73, 6.02, 9.36], "Al6": [1.7, 3.23, 3.19], "Al7": [2.71, 6.91, 5.78], "Al8": [0.9, 2.7, 8.18], "Al10": [0.91, 9.24, 5.03], "Al11": [3.88, 2.93, 5.64], "Al13": [1.84, 1.5, 0.62], "Al15": [5.49, 3.83, 0.9], "Al17": [-0.18, 4.62, 10.21], "Al18": [7.0, 1.08, 1.15], "Al21": [1.6, 6.18, 3.54], "Al22": [2.69, 0.36, 9.7], "Al23": [8.58, 3.56, 0.42], "Al27": [3.25, 3.59, 10.15], "Al28": [5.68, 2.18, 3.47], "O31": [2.96, 8.21, 6.88], "O32": [8.97, 1.54, 6.11], "O33": [2.45, 2.06, 10.54], "O34": [1.46, 7.55, 4.68], "O35": [0.19, 3.22, 6.72], "O36": [2.39, 2.08, 2.11], "O37": [2.44, 2.54, 4.66], "O44": [9.24, 3.77, 4.84], "O45": [2.38, 5.69, 6.97], "O46": [8.73, 3.81, 7.44], "O48": [2.71, 10.22, 8.29], "O49": [2.73, -0.06, 0.07], "O51": [2.04, 10.45, 4.57], "O52": [1.69, 4.69, -0.53], "O53": [5.94, 6.15, 5.02], "O54": [2.45, 3.54, 8.48], "O55": [3.74, 1.24, 6.25], "O56": [0.64, 9.39, 6.74], "O60": [9.34, 4.72, 2.44], "O61": [1.59, 9.08, 1.12], "O62": [1.04, 8.23, 8.99], "O63": [3.86, 8.94, 11.2], "O64": [0.07, 0.08, 2.21], "O66": [6.73, 9.26, 11.01], "O67": [8.81, 0.08, 10.75], "O68": [-0.08, 2.87, 3.1], "O70": [4.34, 0.83, 9.02], "O71": [3.32, 6.0, 4.29], "O72": [5.83, 2.33, 1.72], "O75": [8.52, 2.01, 1.36], "O77": [9.93, 4.67, 0.05], "O78": [11.03, 1.73, 0.25], "O80": [7.93, 7.49, 3.97], "O81": [7.1, 4.46, 0.51], "O85": [-0.16, 0.46, 9.34], "O86": [5.0, 2.89, 10.51], "O87": [8.59, 9.57, 2.1], "O88": [4.39, 4.03, 6.81], "O90": [3.89, 4.43, 0.39], "O91": [4.87, 3.51, 4.26], "O93": [10.35, 9.23, 4.0], "O94": [4.14, 5.13, 9.15], "O95": [2.1, 4.79, 2.27], "O96": [0.68, 4.85, 4.23], "Si99": [10.18, 4.01, 3.59], "Si103": [5.59, 1.66, 9.65], "Si105": [1.79, 8.93, 7.73], "Si107": [9.55, 3.05, 6.25], "Si108": [3.34, 4.74, 7.76], "Si109": [9.78, 10.22, 2.93], "Si111": [3.03, 9.72, 0.78], "C113": [11.69, 11.76, 8.63]}}, {"charge": "−1", "unpaired_electrons": 1, "carriers": "on or beside the defect", "lowest_of_the_charges_tried_at_fermi_levels": "above 3.64 eV and below 4.27 eV", "formation_energy_in_r2scan_ev": 7.2, "correction_included_in_hse06_ev": 0.13, "bonds_of_the_added_C": "O at 1.45, Si at 1.90, Al at 2.02 Å", "atoms_with_most_spin": [{"atom": "C113", "spin": 0.73}], "other_minima": [{"uncorrected_energy_over_this_in_hse06_ev": 1.16, "unpaired_electrons": 1}], "unpaired_electrons_tried_in_either_method": [1, 3], "starts": {"HSE06": 2, "r²SCAN": 32}, "largest_force_ev_per_angstrom": 0.029, "relaxed_positions_of_atoms_that_moved_over_0.15_angstrom": {"Al1": [9.79, 1.43, 10.07], "Al2": [3.74, 10.67, 7.14], "Al3": [10.01, 1.55, 1.89], "Al8": [1.11, 2.94, 8.55], "Al10": [0.82, 9.4, 5.06], "Al14": [10.17, 7.4, 9.43], "Al21": [1.69, 6.34, 3.8], "Al22": [2.76, 0.43, 9.76], "O29": [5.48, 9.46, 4.22], "O31": [3.32, 9.21, 6.24], "O33": [2.51, 2.2, 9.39], "O34": [1.46, 7.73, 4.91], "O43": [5.46, 10.61, 6.68], "O45": [2.93, 6.61, 7.24], "O48": [2.2, 10.54, 8.28], "O49": [3.19, 0.11, 0.15], "O51": [1.76, 10.55, 4.21], "O54": [2.05, 4.51, 8.85], "O56": [0.24, 9.87, 6.63], "O62": [0.33, 8.78, 9.05], "O67": [8.87, 0.02, 10.74], "O78": [10.74, 1.86, 0.3], "O82": [-0.32, 7.31, 11.4], "O83": [8.56, 7.49, 8.68], "O85": [0.98, 0.3, 10.36], "O88": [3.42, 4.06, 6.74], "O89": [7.62, 10.54, 5.11], "O93": [10.35, 9.21, 3.81], "Si105": [0.57, 10.11, 8.16], "C113": [10.8, 11.34, 8.96]}}, {"charge": "−2", "unpaired_electrons": 0, "carriers": "on or beside the defect", "lowest_of_the_charges_tried_at_fermi_levels": "above 4.27 eV", "formation_energy_in_r2scan_ev": 10.64, "correction_included_in_hse06_ev": 0.73, "bonds_of_the_added_C": "O at 1.60, Si at 1.85, Al at 1.99, Al at 2.03 Å", "unpaired_electrons_tried_in_either_method": [0, 2], "starts": {"HSE06": 1, "r²SCAN": 20}, "largest_force_ev_per_angstrom": 0.025, "relaxed_positions_of_atoms_that_moved_over_0.15_angstrom": {"Al1": [9.79, 1.37, 10.07], "Al2": [3.76, 10.7, 7.19], "Al4": [9.91, 5.95, 1.22], "Al6": [1.83, 3.0, 2.89], "Al7": [3.0, 7.63, 5.86], "Al8": [0.89, 2.32, 8.54], "Al10": [0.79, 9.45, 5.13], "Al13": [1.13, 0.95, 0.77], "Al14": [10.2, 7.4, 9.43], "Al17": [-0.13, 4.68, 10.28], "Al21": [1.64, 6.44, 3.87], "Al22": [2.79, 0.46, 9.79], "O29": [5.48, 9.46, 4.21], "O31": [3.36, 9.25, 6.25], "O34": [1.42, 7.78, 5.01], "O36": [2.23, 1.88, 1.68], "O43": [5.47, 10.64, 6.67], "O45": [2.95, 6.64, 7.28], "O48": [2.25, 10.49, 8.35], "O49": [3.46, 0.06, 0.07], "O51": [1.76, 10.54, 4.23], "O52": [1.2, 4.72, 0.22], "O54": [2.07, 4.72, 9.1], "O56": [0.25, 9.92, 6.7], "O59": [0.65, 6.99, 2.35], "O60": [9.6, 4.88, 2.57], "O62": [0.34, 8.81, 9.12], "O63": [3.97, 8.71, 11.13], "O67": [8.87, -0.03, 10.76], "O69": [3.85, 9.74, 2.18], "O70": [4.48, 0.45, 8.97], "O77": [9.65, 4.73, -0.07], "O78": [10.66, 1.86, 0.33], "O82": [-0.28, 7.29, 11.43], "O83": [8.59, 7.49, 8.69], "O85": [1.07, 0.36, 10.45], "O87": [8.63, 9.5, 1.99], "O88": [3.18, 4.08, 6.79], "O89": [7.6, 10.55, 5.11], "O93": [10.3, 9.28, 3.92], "O95": [2.5, 4.61, 2.48], "Si105": [0.59, 10.16, 8.24], "Si108": [3.07, 5.21, 7.91], "Si109": [9.76, 10.23, 2.81], "Si111": [3.3, 9.73, 0.65], "C113": [10.9, 11.47, 8.87]}}], "notes_on_the_results": {"warnings": ["HSE06 often shares a hole between two O in silica, as at five of our six sites of Al there, where spin resonance finds it on one."]}}